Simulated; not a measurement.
{"formula": "K2Na2Sb2F10·3H2O", "space_group": "Cmcm", "property": "electric field gradients and quadrupole couplings", "method": {"name": "r²SCAN", "program": "dft", "known_error": "In our tests on 74 crystals, 83 quadrupole couplings of various elements lay typically 10% from the measured ones, and within 25% four times in five, though small ones can be far off."}, "notes": ["The gradients are for atoms at rest. Vzz is the tensor's principal value of largest size. A coupling is the size of eQVzz/h, for the isotope's tabulated quadrupole moment Q (Stone, IAEA, INDC(NDS)-0833, 2021). A site's number counts its element's sites in the structure's order.", "Spin–orbit coupling is left out, which can move the gradients at and beside Sb. In our tests it moved some heavy elements' by next to nothing, and Bi's in Bi₂Se₃ by over half.", "Our tests had no ²H. Where water or a CH₃, NH₃ or NH₄ group turns, a measured coupling is an average, and can be far smaller.", "The remaining notes are on the crystal's structure and ground state.", "The gap in r²SCAN is typically 20 to 30% too narrow, by our tests."], "caution": "Some of these results are doubtful; see the notes after them.", "structure": {"cell": {"a": 8.488, "b": 8.591, "c": 17.304}, "sites": [["K", "8e", 0.2379, 0, 0], ["Na", "8f", 0, 0.2598, 0.1164], ["Sb", "8f", 0, 0.259, 0.6319], ["O", "4c", 0, 0.3223, 0.25], ["O", "8g", 0.2376, 0.0152, 0.25], ["H", "8g", 0.0923, 0.3906, 0.25], ["H", "16h", 0.169, 0.0268, 0.2056], ["F", "8f", 0, 0.0055, 0.6282], ["F", "8f", 0, 0.2149, 0.5185], ["F", "8f", 0, 0.4826, 0.5893], ["F", "16h", 0.2384, 0.2527, 0.6033]], "relaxed_in": "r²SCAN", "starting_structure": "a calculated one from the Materials Cloud three-dimensional crystals database, as copied in the data set Massive Atomic Diversity"}, "values": {"sites": {"K": {"Vzz_1e21_V_per_m2": 0.44, "asymmetry": 0.53, "isotope": "39K", "quadrupole_coupling_size_MHz": 0.645, "highest_NQR_line_MHz": 0.337}, "Na": {"Vzz_1e21_V_per_m2": -0.33, "asymmetry": 0.93, "isotope": "23Na", "quadrupole_coupling_size_MHz": 0.822, "highest_NQR_line_MHz": 0.466}, "Sb": {"Vzz_1e21_V_per_m2": -27.7, "asymmetry": 0.16, "Vzz_axis": "along c (towards a neighbouring F)", "isotope": "121Sb", "quadrupole_coupling_size_MHz": 364, "highest_NQR_line_MHz": 109}, "O1": {"Vzz_1e21_V_per_m2": -12.8, "asymmetry": 0.91, "isotope": "17O", "quadrupole_coupling_size_MHz": 7.94, "highest_NQR_line_MHz": 2.13}, "O2": {"Vzz_1e21_V_per_m2": -15.3, "asymmetry": 0.75, "isotope": "17O", "quadrupole_coupling_size_MHz": 9.49, "highest_NQR_line_MHz": 2.62}, "H1": {"Vzz_1e21_V_per_m2": 3.45, "asymmetry": 0.09, "isotope": "2H", "quadrupole_coupling_size_MHz": 0.239, "highest_NQR_line_MHz": 0.185}, "H2": {"Vzz_1e21_V_per_m2": 4.01, "asymmetry": 0.12, "isotope": "2H", "quadrupole_coupling_size_MHz": 0.277, "highest_NQR_line_MHz": 0.217}, "F1": {"Vzz_1e21_V_per_m2": 6.02, "asymmetry": 0.26}, "F2": {"Vzz_1e21_V_per_m2": 12.5, "asymmetry": 0.11}, "F3": {"Vzz_1e21_V_per_m2": 8.77, "asymmetry": 0.15}, "F4": {"Vzz_1e21_V_per_m2": 8.39, "asymmetry": 0.27}}}, "ground_state": {"method": "r²SCAN", "program": "dft", "energy_above_hull_meV_per_atom": 0, "magnetic_order": "none"}, "notes_on_the_results": {"notes": ["By Löwdin's projections, Sb's p orbital along the axis of Vzz holds 0.70 electrons, and the two across it 0.44 each on average. These counts move charge from anions to cations, so they compare only between sites with like neighbours, and to about 0.03 electron. In our tests such counts followed large changes of a gradient, but not always those of about 10%.", "Where the asymmetry is near 1, Vzz's sign and axis say little."]}, "run_times": {"this_property": ["r²SCAN single point with electric field gradients (50 atoms, 72 k-points): 16 s on 16 vCPUs (AMD EPYC).", "r²SCAN single point (50 atoms, 72 k-points): 33 s on 16 vCPUs (AMD EPYC).", "Together these used 13 vCPU-minutes."]}}